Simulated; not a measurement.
{"formula": "SrCuSbTe3", "space_group": "P2_1/m", "property": "Seebeck coefficient against doping and temperature", "of": {"carriers": "electrons"}, "method": {"name": "Boltzmann equation at a constant relaxation time, on r²SCAN's bands with spin–orbit coupling and without rVV10", "program": "The DFT code and BoltzTraP2 26.3.1", "known_error": "In our tests on 18 doped crystals with gaps under 1 eV in r²SCAN, it missed 76 measured coefficients by 24 μV/K in the median, and nine in ten by under 100. Our checks add no k-points between the lines that a note describes, so a value can occasionally be off by several times what they show, above all where many bands cross near an edge, as in a supercell."}, "notes": ["The undoped values hang on the gap, and the coefficient above all on the assumption that electrons and holes have the same relaxation time. At 300 K they hold only for a perfect crystal, since a real one's defects can outnumber so few carriers.", "Each mass is that of one parabolic band with as many electrons and the same conductivity or Seebeck coefficient. Those are of the electrons alone, and count the undoped crystal's own among them.", "While one sign of carrier conducts, the coefficient depends on how the relaxation time changes with energy, and not on its length. The second set of values has scattering in proportion to the density of states, which in doped crystals missed measurements by more, nearly always falling short, and sometimes had the wrong sign.", "The highest power factor is sought among the dopings of 10¹⁷ to 10²¹ per cm³ that give the coefficient the carriers' own sign, and leave the Fermi level within 0.5 eV of the gap.", "Doping only moves the Fermi level in the static crystal's bands, which is crude at 10²¹ per cm³. Phonon drag and polarons are left out, and whether the crystal can be so doped or so heated isn't calculated.", "The remaining notes are on the crystal's structure and ground state.", "r²SCAN+rVV10 puts Cu's and Ag's filled d levels too high, so such a compound's gap is typically 0.6 to 1.1 eV too narrow, and can close.", "With spin–orbit coupling a gap in r²SCAN+rVV10 is usually too narrow, so it needn't be nearer the real one than the gap without."], "caution": "Some of these results are doubtful; see the notes after them.", "structure": {"cell": {"a": 9.194, "b": 4.318, "c": 9.451, "beta": 102.59}, "sites": [["Sr", "2e", 0.1722, 0.25, 0.2491], ["Cu", "2e", 0.0653, 0.25, 0.5685], ["Sb", "2e", 0.663, 0.25, 0.1492], ["Te", "2e", 0.1105, 0.25, 0.8706], ["Te", "2e", 0.5654, 0.25, 0.8215], ["Te", "2e", 0.7765, 0.25, 0.4783]], "relaxed_in": "r²SCAN+rVV10", "starting_structure": "a calculated one from the Alexandria database"}, "values": {"net_doping_per_cm3": [1e+18, 1e+19, 1e+20, 1e+21], "seebeck_coefficient_microvolt_per_K": {"300 K": [-391, -204, -70, -30], "600 K": [-277, -296, -136, -52], "900 K": [-113, -208, -189, -76]}, "seebeck_coefficient_with_scattering_by_density_of_states_microvolt_per_K": {"300 K": [-328, -141, -21, -31], "600 K": [-340, -225, -60, -22], "900 K": [-205, -214, -105, -20]}, "seebeck_coefficient_by_axis_microvolt_per_K": {"best conducting": {"300 K": [-392, -205, -70, -27], "600 K": [-232, -293, -133, -49], "900 K": [-57, -171, -183, -73]}, "second": {"300 K": [-391, -205, -75, -30], "600 K": [-446, -308, -145, -54], "900 K": [-370, -340, -203, -81]}, "third": {"300 K": [-374, -182, -31, -60], "600 K": [-355, -278, -142, -74], "900 K": [-198, -267, -229, -102]}}, "conductivity_over_relaxation_time_1e18_per_ohm_m_s": {"300 K": [0.096, 0.92, 6.6, 27], "600 K": [0.15, 0.71, 5.5, 26], "900 K": [0.74, 0.94, 4.5, 25]}, "conductivity_over_relaxation_time_by_axis_1e18_per_ohm_m_s": {"best conducting": {"300 K": [0.21, 2.0, 15, 54], "600 K": [0.35, 1.6, 12, 52], "900 K": [1.8, 2.2, 9.9, 50]}, "second": {"300 K": [0.065, 0.61, 4.5, 22], "600 K": [0.088, 0.48, 3.9, 21], "900 K": [0.37, 0.57, 3.3, 20]}, "third": {"300 K": [0.011, 0.1, 0.47, 5.1], "600 K": [0.013, 0.066, 0.43, 4.3], "900 K": [0.059, 0.082, 0.42, 3.8]}}, "undoped_seebeck_coefficient_microvolt_per_K": {"300 K": -364, "600 K": -161, "900 K": -98}, "undoped_seebeck_coefficient_with_scattering_by_density_of_states_microvolt_per_K": {"300 K": -722, "600 K": -338, "900 K": -202}, "undoped_seebeck_coefficient_by_axis_microvolt_per_K": {"best conducting": {"300 K": -260, "600 K": -93, "900 K": -41}, "second": {"300 K": -797, "600 K": -472, "900 K": -372}, "third": {"300 K": -656, "600 K": -314, "900 K": -186}}, "undoped_conductivity_over_relaxation_time_1e18_per_ohm_m_s": {"300 K": 0.00077, "600 K": 0.12, "900 K": 0.73}, "undoped_conductivity_over_relaxation_time_by_axis_1e18_per_ohm_m_s": {"best conducting": {"300 K": 0.0018, "600 K": 0.29, "900 K": 1.8}, "second": {"300 K": 0.00039, "600 K": 0.06, "900 K": 0.35}, "third": {"300 K": 7.4e-05, "600 K": 0.0095, "900 K": 0.058}}, "undoped_carriers_of_each_sign_per_cm3": {"300 K": 5900000000000000.0, "600 K": 1.2e+18, "900 K": 9.2e+18}, "fermi_level_above_the_conduction_band_bottom_eV": {"300 K": [-0.05, 0.02, 0.13, 0.37], "600 K": [-0.14, -0.05, 0.1, 0.36], "900 K": [-0.15, -0.11, 0.05, 0.35]}, "conductivity_mass_in_electron_masses": {"300 K": [0.29, 0.31, 0.42, 1.0], "600 K": [0.4, 0.41, 0.51, 1.1], "900 K": [0.54, 0.54, 0.63, 1.1]}, "seebeck_mass_in_electron_masses": {"300 K": [0.45, 0.46, 0.52, 1.0], "600 K": [0.52, 0.52, 0.57, 0.88], "900 K": [0.6, 0.61, 0.65, 0.88]}, "highest_power_factor_over_relaxation_time_1e10_W_per_m_K2_s": {"300 K": 4.3, "600 K": 10, "900 K": 18}, "doping_at_that_power_factor_per_cm3": {"300 K": 3e+19, "600 K": 8e+19, "900 K": 2e+20}, "seebeck_coefficient_at_that_power_factor_microvolt_per_K": {"300 K": -136, "600 K": -150, "900 K": -139}, "gap_of_these_bands_eV": 0.45}, "ground_state": {"method": "r²SCAN+rVV10", "program": "dft", "energy_above_hull_meV_per_atom": 60, "magnetic_order": "none"}, "notes_on_the_results": {"notes": ["The undoped crystal's own electrons and holes change the coefficient by 10 μV/K or more up to 10¹⁸ per cm³ at 600 K and up to 10¹⁹ at 900 K, and the second set's often at heavier doping and lower temperature too. Those values hang on the gap, and on giving electrons and holes the same relaxation time. r²SCAN usually makes a gap too narrow. HSE06 gives these bands a gap of 0.89 eV.", "The bands have a gap of 0.45 eV, against a gap of 0.61 eV without spin–orbit coupling.", "Within 0.3 eV of their bottom, the conduction bands have minima at the zone-boundary point k = (0.5, 0, 0) (one valley). Here k is in the reciprocal axes of the conventional cell. Valleys with a barrier of under 15 meV between them count as one. Where two bands cross, the interpolation can make the crossing look like a valley.", "The sums count the calculated bands' states within 1.2 eV of the band edges, with BoltzTraP2's limit on the Fermi function's argument (fd._FD_XMAX) set to 60. For the second set, our script finds the mean squared velocity at each energy in bins of 0.005 meV, on up to eight randomly shifted k-meshes.", "BoltzTraP2 interpolated the bands from 901 k-points that symmetry leaves distinct, and misses further points near the edges by about 1 meV. The crystal's lattice planes lie up to 9.2 Å apart, so each k-point near a band edge was put on a line of 16 across the zone, at right angles to those planes. As a check, the sums were repeated with lines of half as many, and with a Fourier series that is smoother from one line to the next, each time with other random shifts. That changes the given tables of Seebeck coefficients and conductivities by 1% or less, with a coefficient's size taken as at least 86 μV/K and at most 500.", "The values without an axis are for grains of all orientations side by side. In so low a symmetry the axes are the conductivity's principal ones, which are found anew at each doping and temperature. It can conduct under 5% as well along the third as it does at best, so the coefficient there is of little use, and a few carriers of the other sign can set it."]}, "run_times": {"this_property": ["r²SCAN single point, 2 runs (12 atoms): 8 s (24 k-points) and 21 s (100 k-points) on 4 vCPUs (AMD EPYC).", "r²SCAN single point with band energies, 2 runs (12 atoms, 72 k-points): 11 s (bands at 32 k-points) and 25 s (bands at 137 k-points) on 16 vCPUs (AMD EPYC).", "r²SCAN+SOC single point with band energies, 4 runs (12 atoms, 48 k-points): from 24 s (bands at 23 k-points) to 2.1 min (bands at 160 k-points) on 16 vCPUs (Intel Xeon), summing to 5.0 min.", "r²SCAN+SOC single point with band energies, 3 runs (12 atoms, 48 k-points): from 2.3 min (bands at 209 k-points) to 5.4 min (bands at 210 k-points) on 16 vCPUs (Intel Xeon), summing to 12 min.", "BoltzTraP2, band interpolation and Boltzmann transport, 3 runs (12 atoms, 10 bands): from 20 s (901 irreducible k-points) to 32 s (511 irreducible k-points) on 4 vCPUs, summing to 83 s.", "BoltzTraP2, band interpolation and search for valleys (12 atoms, 10 bands, 278 irreducible k-points): 9 s on 4 vCPUs (Intel Xeon).", "Together these used 4.8 vCPU-hours."]}}